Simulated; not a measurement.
{"formula": "Ba3Sr2Mg", "space_group": "Cmmm", "property": "relaxed structure and formation energy", "method": {"name": "r²SCAN", "program": "dft", "known_error": "On alloys and other crystals with few anions or none in our tests, it missed measured formation enthalpies by 0.05 eV per atom and volumes by 1.5% on average. Its competing phases and elements may have used any of our builds. Put on one zero, their energies agreed within 0.13 meV per atom in nine of ten, but about one magnetic run in fifty ended in another state."}, "notes": ["A learned potential took the relaxation's first steps, and DFT finished it. No distortion of lower symmetry was looked for, except any that an order of spins or orbitals brings, so the crystal may be unstable against one.", "The hull is built from a list of measured and predicted phases of these elements, in the same method. Most of those were relaxed by a learned potential and then loosely by DFT, which in a few left the potential's cell as it was.", "The states at the Fermi level are averaged over about 0.1 eV.", "A label such as Ba1 counts that element's sites, in the structure's order.", "The formation energy is relative to bcc Ba, fcc Sr (ferromagnetic in r²SCAN, unlike the real metal; the moments lower that metal by about 8 meV per Sr atom) and hcp Mg.", "Our list of phases has no other structure of this formula, so none was compared."], "caution": "Some of these results are doubtful; see the notes after them.", "values": {"formation_energy_eV_per_atom": 0.002, "energy_above_hull_meV_per_atom": 43, "cohesive_energy_eV_per_atom": 1.9, "band_gap_eV": 0.0, "states_at_fermi_level_per_eV_per_atom": 0.91, "unenhanced_sommerfeld_coefficient_mJ_per_K2_per_mol_of_atoms": 2.14, "density_g_per_cm3": 3.09, "volume_Å3_per_atom": 54.79, "magnetic_order": "antiferromagnetic", "kind_of_order_is_decided_in_this_method": true, "net_moment_μB_per_formula_unit": 0.0, "dimensions_of_bonding": 3, "is_polar": false, "nearest_neighbours_Å": {"Ba–Mg": 3.77, "Ba–Sr": 3.97}, "neighbours": {"Ba1": "2 Mg at 3.77 Å, 6 Sr (2 at 3.97, 2 at 4.28 and 2 at 4.38 Å) and 5 Ba (1 at 4.72 and 4 at 4.74 Å)", "Ba2": "3 Mg (2 at 3.88 and 1 at 4.05 Å), 5 Sr at 4.09 to 4.66 Å and 5 Ba (1 at 4.26, 2 at 4.31 and 2 at 4.74 Å)", "Sr1": "8 Ba (4 at 4.28 and 4 at 4.66 Å) and 4 Sr at 4.61 Å", "Sr2": "8 Ba (4 at 3.97 and 4 at 4.09 Å)", "Sr3": "8 Ba (2 at 4.34, 2 at 4.38 and 4 at 4.44 Å) and 4 Sr (2 at 4.53 and 2 at 4.61 Å)", "Mg": "8 Ba (2 at 3.77, 4 at 3.88 and 2 at 4.05 Å)"}, "lowest_mixture_of_other_formulas": [{"formula": "Ba13Sr2", "space_group": "P-1", "share_of_atoms": 0.565, "formation_energy_eV_per_atom": -0.022, "structure_is_from": "Alexandria"}, {"formula": "SrMg2", "space_group": "P6_3/mmc", "share_of_atoms": 0.25, "formation_energy_eV_per_atom": -0.111, "structure_is_from": "the Materials Project"}, {"formula": "BaSr17", "space_group": "C2/m", "share_of_atoms": 0.185, "formation_energy_eV_per_atom": -0.006, "structure_is_by_analogy": true}], "energy_above_that_mixture_meV_per_atom": 43}, "structure": {"cell": {"a": 6.39, "b": 19.727, "c": 10.432}, "sites": [["Ba", "4k", 0, 0, 0.2737], ["Ba", "8n", 0, 0.3232, 0.2958], ["Sr", "2b", 0.5, 0, 0], ["Sr", "2c", 0.5, 0, 0.5], ["Sr", "4i", 0, 0.1687, 0], ["Mg", "4j", 0, 0.1488, 0.5]], "relaxed_in": "r²SCAN", "before_relaxation": {"source": "a calculated one from the Alexandria database", "space_group": "Cmmm", "cell": {"a": 6.299, "b": 19.139, "c": 10.6}, "sites": [["Ba", "4k", 0, 0, 0.2712], ["Ba", "8n", 0, 0.3243, 0.294], ["Sr", "2b", 0.5, 0, 0], ["Sr", "2c", 0.5, 0, 0.5], ["Sr", "4i", 0, 0.1682, 0], ["Mg", "4j", 0, 0.1507, 0.5]]}}, "notes_on_the_results": {"notes": ["The relaxed crystal is itself among the listed phases, one from Alexandria.", "DFT often gives a metal weak moments that the real one lacks, so this one's may not be real."]}, "run_times": {"relaxation_and_ground_state": ["The learned potential PET-MAD, first guess at the structure, which DFT may not use (12 atoms): 11 s on 4 vCPUs (AMD EPYC).", "r²SCAN single point, 7 runs (12 atoms): from 14 s (48 k-points, light settings) to 4.2 min (48 k-points, spin-polarised, light settings) on 4 vCPUs (AMD EPYC), summing to 13 min.", "r²SCAN single point, 8 runs (24 atoms, 24 k-points, spin-polarised, light settings): 29 to 64 s each on 16 vCPUs (AMD EPYC), summing to 6.0 min.", "r²SCAN relaxation, 9 runs: from 16 s (12 atoms, 144 k-points, 2 steps) to 6.6 min (24 atoms, 72 k-points, spin-polarised, 11 steps) on 16 vCPUs (AMD EPYC), summing to 22 min.", "r²SCAN single point with band energies, 2 runs (24 atoms, 72 k-points, bands at 56 k-points, spin-polarised): 2.5 to 4.2 min each on 16 vCPUs (AMD EPYC).", "r²SCAN single point with band energies (24 atoms, 72 k-points, bands at 56 k-points, spin-polarised): 7.9 min on 16 vCPUs (AMD EPYC).", "r²SCAN single point with band energies (24 atoms, 72 k-points, bands at 56 k-points, spin-polarised): 8.7 min on 32 vCPUs (AMD EPYC).", "Together these used 17 vCPU-hours."]}}